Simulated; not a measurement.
{"formula": "Ba2RhAgIn6", "space_group": "P-3m1", "property": "optical response and colour of a metal", "method": {"name": "r²SCAN", "program": "dft", "known_error": "In our tests on 21 metals, its reflectance near 633 nm missed the measured one by 4 percentage points in the median, but by 19 to 28 in copper, TiN and AuAl₂, and in an earlier test by 38 in VN."}, "notes": ["The spectrum is that of independent particles, without local fields or spin–orbit coupling. The free electrons' damping isn't calculated, but taken as 0.1 eV. The transitions between bands are smeared by 0.1 eV, and their lifetimes, which would smooth peaks and dips, are left out.", "A reflectance is a flat surface's at normal incidence, and the colour is that of its mirror reflection in daylight. They and ε are means over polarisations. The film is free-standing and has that mean ε, and the sunlight is AM1.5G. The sphere is far smaller than the wavelength, and a value for a range is a mean over photon energy. The dip is the lowest clear local minimum from 390 to 750 nm, and its place is only rough.", "The lowest plasmon is taken as the first energy at which ε₁ rises through zero with an ε₂ under 2, or under 5 if that zero is sharp. The strongest peak of energy loss can lie far higher. Over 8 eV ε₁ often grazes zero, so the plasmon can be many eV wide, and another zero could have counted. Its energy hasn't been tested against measurement."], "structure": {"cell": {"a": 7.16, "c": 6.163}, "sites": [["Ba", "2d", "1/3", "2/3", 0.2897], ["Rh", "1a", 0, 0, 0], ["Ag", "1b", 0, 0, 0.5], ["In", "6i", 0.1847, 0.8153, 0.7814]], "relaxed_in": "r²SCAN", "starting_structure": "a calculated one from the Alexandria database"}, "values": {"unscreened_plasma_energy_of_free_electrons_eV": 3.9, "least_unscreened_plasma_energy_over_polarisations_eV": 3.22, "polarisation_of_plasmon_and_onset": "across c", "lowest_plasmon_eV": 10.47, "interband_onset_eV": null, "reflectance_percent": {"450 nm": 56, "550 nm": 47, "633 nm": 53, "650 nm": 52}, "permittivity_at_633_nm": {"ε1": -2.5, "ε2": 15}, "dip_in_reflectance": {"wavelength_nm": 550, "reflectance_percent": 47}, "interband_ε2": {"0.5 eV": 72, "0.75 eV": 45, "1 eV": 29, "1.25 eV": 27, "1.5 eV": 18, "2 eV": 15, "3 eV": 12, "5 eV": 4.4}, "plasmonic_quality_−ε1/ε2_at_633_nm": 0.16, "colour_CIELAB": {"L*": 75, "a*": 5, "b*": -6, "C*": 8}, "sunlight_absorbed_by_an_opaque_piece_percent": 40, "daylight_through_a_10_nm_film_percent": 31, "width_of_hyperbolic_range_eV": 0.0, "absorption_of_a_small_sphere_in_water_um2_per_um3": {"400 to 700 nm": 17, "700 to 1350 nm": 6.8}, "mean_interband_ε2_from_800_to_2500_nm": 35}, "ground_state": {"method": "r²SCAN", "program": "dft", "energy_above_hull_meV_per_atom": 120, "magnetic_order": "none"}, "notes_on_the_results": {"notes": ["The free electrons' plasma energy is 3.90 eV (4.2 across c and 3.2 along c). The plasmon is given for light polarised across c, where the crystal conducts best. With the transitions between bands, the lowest plasmon lies at 10.47 eV, where that polarisation's ε₁ rises through zero and ε₂, with the free electrons' part, is 0.67.", "Up to 8 eV, the mean ε₂ of the transitions between bands has a local peak of 17 at 2.6 eV. For light polarised across c, the ε₂ of the transitions between bands is already over 1 at 0.3 eV, the lowest energy that is looked at, so no onset is given. A clear window, in which it stays under 1 just above the plasmon, is looked for only where the plasmon lies under 5 eV.", "At 633 nm, depending on the polarisation, it reflects 55% across c and 48% along c, a contrast of 7 points.", "The absorption of a small sphere of it in water has no strong, clear peak between 0.5 and 5 eV, but rises to 116 μm² per μm³ by 5 eV. The sphere's plasmon needs ε₁ near −3.5 and a small ε₂.", "From 2.09 eV to 2.72 eV, ε₁ is negative for one polarisation and positive for another, and that is the widest of several such stretches. But to count as hyperbolic it has to be larger in size than ε₂ in both, and no such range is 0.05 eV wide. Within that stretch it comes nearest at 2.62 eV, where ε is −4.0 + 17i across c and 4.4 + 18i along c."]}, "run_times": {"this_property": ["r²SCAN single point with independent-particle optics (10 atoms, 252 k-points, 159 bands, k·p interpolation between the k-points): 89 s on 4 vCPUs (AMD EPYC)."]}}